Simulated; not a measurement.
{"formula": "Ba2CuWO6", "space_group": "I4/mmm", "property": "infrared spectrum", "method": {"name": "r²SCAN, from the harmonic vibrations at Γ and the Born charges, with those charges from Berry phases, and with the electronic permittivity in HSE06", "program": "dft", "known_error": "In our tests of r²SCAN on 200 measured infrared and Raman lines of 41 crystals, half of the frequencies were within 1.6% and nine in ten within 7%, soft ones worst, but no intensity was compared with a measurement; none of those tests was on a magnet."}, "notes": ["In our tests HSE06's electronic permittivity was 5% below the measured one in MnO, and 7 to 25% below PBEsol+U's in four oxides.", "By symmetry, the optical modes are 2A1g + 2B1g + B2g + 3Eg, seen in Raman spectra alone; 4A2u + 5Eu, seen in infrared spectra alone; and A2g + B1u, seen in neither.", "Only a few kinds of bond are examined in naming a mode's motion, so it may also stretch others.", "The magnetic order has less symmetry than the atoms, and the modes are averaged over its domains, so any splitting that it causes is left out.", "The lines are at their harmonic, transverse frequencies. Stability away from Γ wasn't calculated. Intensities are areas, averaged over directions and for a mole of the formula as it's written. A relative one has the largest as 100, and is null where symmetry forbids the line. Brackets give the direction of the field that is absorbed. Only the main shares of the kinetic energy are given.", "The values leave out spin–orbit coupling.", "The remaining notes are on the crystal's structure and ground state.", "A measured crystal that otherwise matches it is reported with a distortion to a lower symmetry, which the calculated one lacks.", "r²SCAN can choose the wrong magnetic order, or give one to a crystal that really has none."], "caution": "Some of these results are doubtful; see the notes after them.", "structure": {"cell": {"a": 5.539, "c": 8.792}, "sites": [["Ba", "4d", 0, 0.5, 0.25], ["Cu", "2a", 0, 0, 0], ["W", "2b", 0, 0, 0.5], ["O", "4e", 0, 0, 0.2824], ["O", "8h", 0.2535, 0.2535, 0]], "relaxed_in": "r²SCAN", "starting_structure": "a measured one from the Crystallography Open Database"}, "values": {"infrared_active_lines": 9, "strongest_line_cm-1": 584, "its_intensity_km_per_mol": 3214, "total_intensity_km_per_mol": 11209, "highest_polar_longitudinal_frequency_cm-1": 746, "lines": [{"frequency_cm-1": 87, "symmetry": "A2g", "relative_intensity": null, "raman_active": false, "kinetic_energy": "O 100%"}, {"frequency_cm-1": 97, "symmetry": "B1g", "relative_intensity": null, "raman_active": true, "kinetic_energy": "Ba 100%"}, {"frequency_cm-1": 100, "symmetry": "Eg", "relative_intensity": null, "raman_active": true, "kinetic_energy": "Ba 53%, O 47%"}, {"frequency_cm-1": 117, "symmetry": "A2u (∥ c)", "relative_intensity": 14, "raman_active": false, "kinetic_energy": "Ba 52%, W 25%, O 23%"}, {"frequency_cm-1": 124, "symmetry": "Eu (⊥ c)", "relative_intensity": 7, "raman_active": false, "kinetic_energy": "Ba 54%, W 25%"}, {"frequency_cm-1": 141, "symmetry": "A2u (∥ c)", "relative_intensity": 6, "raman_active": false, "kinetic_energy": "Cu 88%"}, {"frequency_cm-1": 149, "symmetry": "Eg", "relative_intensity": null, "raman_active": true, "kinetic_energy": "O 53%, Ba 47%"}, {"frequency_cm-1": 236, "symmetry": "Eu (⊥ c)", "relative_intensity": 44, "raman_active": false, "kinetic_energy": "O 49%, Cu 46%"}, {"frequency_cm-1": 250, "symmetry": "B1u", "relative_intensity": null, "raman_active": false, "kinetic_energy": "O 100%"}, {"frequency_cm-1": 274, "symmetry": "Eu (⊥ c)", "relative_intensity": 9, "raman_active": false, "kinetic_energy": "O 51%, Cu 32%, W 17%"}, {"frequency_cm-1": 291, "symmetry": "Eu (⊥ c)", "relative_intensity": 94, "raman_active": false, "kinetic_energy": "O 76%, W 24%"}, {"frequency_cm-1": 324, "symmetry": "A2u (∥ c)", "relative_intensity": 36, "raman_active": false, "kinetic_energy": "O 63%, W 36%"}, {"frequency_cm-1": 416, "symmetry": "Eg", "relative_intensity": null, "raman_active": true, "kinetic_energy": "O 100%"}, {"frequency_cm-1": 438, "symmetry": "B1g", "relative_intensity": null, "raman_active": true, "kinetic_energy": "O 100%"}, {"frequency_cm-1": 557, "symmetry": "B2g", "relative_intensity": null, "raman_active": true, "kinetic_energy": "O 100%", "motion": "stretches W–O and Cu–O"}, {"frequency_cm-1": 565, "symmetry": "A2u (∥ c)", "relative_intensity": 37, "raman_active": false, "kinetic_energy": "O 93%", "motion": "stretches W–O"}, {"frequency_cm-1": 584, "symmetry": "Eu (⊥ c)", "relative_intensity": 100, "raman_active": false, "kinetic_energy": "O 98%", "motion": "stretches W–O and Cu–O"}, {"frequency_cm-1": 584, "symmetry": "A1g", "relative_intensity": null, "raman_active": true, "kinetic_energy": "O 100%", "motion": "stretches W–O"}, {"frequency_cm-1": 819, "symmetry": "A1g", "relative_intensity": null, "raman_active": true, "kinetic_energy": "O 100%", "motion": "stretches W–O and Cu–O"}]}, "ground_state": {"method": "r²SCAN", "program": "dft", "energy_above_hull_meV_per_atom": 12, "magnetic_order": "antiferromagnetic"}, "notes_on_the_results": {"notes": ["The second strongest line, at 291 cm⁻¹, is 94% as strong as the strongest, so a small error could make them change places.", "The Born charges, as means over directions and each element's atoms, are 2.82 for Ba, 2.68 for Cu, 7.68 for W and −2.67 for O. A line's dipole needn't follow from the mean Born charges, since their principal values run from 2.06 to 2.99 for Cu and from −4.66 to −1.63 for O.", "The remaining notes are on the crystal's structure and ground state.", "The crystal's relaxation began in space group I4/m with 10 atoms in the primitive cell, and ended within 0.03 Å of the higher symmetry of space group I4/mmm.", "Without a U, the gap in r²SCAN of a compound with moments on an open d shell can be several times too narrow."]}, "run_times": {"this_property": ["r²SCAN finite-difference Γ-point phonons with their ground state (20 atoms, 108 k-points, spin-polarised): 54 min on 16 vCPUs (AMD EPYC).", "r²SCAN single point with Berry-phase polarisation, 31 runs (20 atoms, 196 k-points, spin-polarised): 3.4 to 5.7 min each on 16 vCPUs, summing to 2.1 h.", "HSE06 single point (20 atoms, 32 k-points, spin-polarised): 66 s on 16 vCPUs (AMD EPYC).", "HSE06 DFPT permittivity and Born charges with their ground state (20 atoms, 32 k-points, spin-polarised): 17 min on 32 vCPUs (AMD EPYC).", "Together these used 56 vCPU-hours."]}}